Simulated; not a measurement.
{"formula": "Tl3MoBr7", "space_group": "Cm", "property": "effective masses", "method": {"name": "r²SCAN+U+rVV10 without spin–orbit coupling or phonons, as the bare bands' conductivity masses, averaged over each edge's carriers at 300 K", "program": "The DFT code and BoltzTraP2 26.3.1", "known_error": "Our tests don't cover masses that fail their checks, or that are from a gap under 0.1 eV."}, "notes": ["These masses can depend strongly on the U, and with the same U two codes differed by a quarter in one of our tests. Real carriers in such a crystal may hop as small polarons, which are left out.", "The remaining notes are on the crystal's structure and ground state.", "r²SCAN+U+rVV10 can choose the wrong magnetic order, or give one to a crystal that really has none."], "caution": "Some of these results are doubtful; see the notes after them.", "structure": {"cell": {"a": 9.257, "b": 10.574, "c": 7.208, "beta": 101.78}, "sites": [["Tl", "2a", 0, 0, 0], ["Tl", "4b", -0.0053, 0.2731, 0.5132], ["Mo", "2a", 0.4949, 0, 0.0147], ["Br", "2a", 0.3348, 0, 0.2749], ["Br", "2a", 0.6545, 0, 0.7543], ["Br", "2a", 0.994, 0, 0.5161], ["Br", "4b", 0.1631, 0.3222, 0.1956], ["Br", "4b", 0.3259, 0.1774, 0.8331]], "relaxed_in": "r²SCAN+U+rVV10 (U = 2.7 eV on Mo)", "starting_structure": "a calculated one from the Alexandria database"}, "values": {"electron_mass_mₑ": null, "hole_mass_mₑ": null}, "ground_state": {"method": "r²SCAN+U+rVV10", "program": "dft", "energy_above_hull_meV_per_atom": 52, "magnetic_order": "antiferromagnetic", "kind_of_order_is_decided_in_this_method": false}, "notes_on_the_results": {"notes": ["Carrier masses, by BoltzTraP2 on the DFT code's bands in r²SCAN+U+rVV10 without spin–orbit coupling, whose gap is 0.06 eV. They are averaged over the carriers in all of a band edge's valleys at 300 K, with one relaxation time. The figures in these notes are only a guide, and aren't given as values.", "Electrons: 0.67 mₑ along b, 1.36 at 11° from the normal to the bc plane and 6.42 at 11° from c, with a harmonic mean of 1.26. Their density-of-states mass, with all bands and valleys, is 1.94 mₑ. At the edge's own wavevector, the next band of its spin lies 2.55 eV higher. Among the states within 0.1 eV of the edge, that vertical distance falls to about 2.08 eV.", "Holes: 0.41 mₑ along b, 0.53 at 2° from c and 19.6 at 2° from the normal to the bc plane, with a harmonic mean of 0.69. Their density-of-states mass, with all bands and valleys, is 1.14 mₑ. At the edge's own wavevector, the next band of its spin lies 0.47 eV lower. Among the states within 0.1 eV of the edge, that vertical distance falls to about 0.28 eV.", "The magnetic cell is twice as large as the crystal's primitive cell. That folds the bands, so the next band can be the same one, brought from another wavevector.", "With a gap under 0.1 eV the masses are unsure, since a slight error in the levels could close it, or change a light mass greatly.", "The remaining notes are on the crystal's structure and ground state.", "The crystal's relaxation moved far from the starting structure.", "The magnetic order is undecided, since the lowest states are too close to rank with confidence.", "The gap in r²SCAN+U+rVV10 may be too narrow, but a U on Mo or W can also open a gap in a crystal that is really a metal."]}, "run_times": {"this_property": ["r²SCAN+U+rVV10 single point with band energies, 6 runs (22 atoms, 144 k-points, spin-polarised): from 91 s (bands at 32 k-points) to 6.5 min (bands at 320 k-points) on 16 vCPUs (Intel Xeon), summing to 25 min.", "BoltzTraP2, band interpolation and Boltzmann transport (22 atoms, 6 bands, 576 irreducible k-points): 16 s on 4 vCPUs (AMD EPYC).", "Together these used 6.7 vCPU-hours."]}}